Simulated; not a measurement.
{"film": "amorphous InGaZnO₄ (cooled at 270 K/ps)", "defect": "one added Cl", "series": "Added Cl atoms in amorphous InGaZnO₄ (cooled at 270 K/ps), from site to site", "method": "Plane-wave PAW DFT in our DFT code, at the one k-point (¼, ¼, ¼) and at the film's own fixed lattice. r²SCAN found the structures, with the middle of a smooth cutoff at 330 eV in the searches and then at 540 eV. HSE06, DD-PBE0 and HISS are single points at those structures, at 510 eV. DD-PBE0 has 1/ε∞ = 0.279 of exact exchange, by the film's calculated ε∞, and HISS is a double range-separated hybrid. An even number of electrons was relaxed without spin, and then tested for a lower magnetic state in r²SCAN, but not in the hybrids. \"HSE06, relaxed\" is no single point, but has each structure converged again in HSE06. At each charge DFT relaxed starting structures about the site. Where a first round of those gave a form of the wanted sort, with an even number of electrons, a learned potential proposed more. The lowest form of that sort was taken, which needn't be the lowest in the cell. Where hops were searched, it then settled, step by step, into any lower minimum that it reaches with its charge kept, either over less than 0.2 eV or, if that minimum is no hop away, by a way no higher than its lowest hop. The film wasn't annealed about it. Only the ion Cl⁻ was searched, between the film's atoms or in the place of an O that it pushes out. The first starts lay within about 3.5 Å of the chosen O, and were followed wherever they relaxed to. A formation energy has the Fermi level at the same method's conduction edge, counts Cl from ½Cl₂ at rest, and has Kumagai and Oba's correction for a charge's images. The edges are from a 2×2×2 mesh through Γ. Electrons that spread over more than a quarter of the atoms are the band's, and give no value. Atoms' charges and spins, lengths and harmonic wavenumbers are r²SCAN's, the last with all but the defect's own atoms held. A free energy adds the ideal gases, those atoms' modes and an O₂'s spin states, less the chosen O's three modes for each O of the film that those atoms include or replace, and no other change in the film's vibrations or edges. To see whether the glass itself had relaxed, each of r²SCAN's forms was undone and relaxed, which can miss a gain. A form one hop away wasn't, and may include one. It's the end of a hop that was recorded, and others may end lower. In, Ga and Zn count as bonded to O, F or N within 2.65, 2.35 and 2.5 Å, and to Cl within 0.35 more. Two anions are bonded within 2.1 Å, or 2.3 with Cl. A metal's count of O leaves out an added O₂. Its bond to O is broken or made if it passes that length by 0.15 Å on both sides. Coordinates are in Å from the middle of the defect's anions, or from the O that has most of a lone hole, as are a form's distances to the chosen site and to other forms. The film's change leaves out any atom that is added or taken out, with its bonds.", "film's_making": "The film is modelled by 8 cubic, periodic and stoichiometric cells of 168 atoms, with no surface and no hydrogen of their own. A learned potential cooled each from a melt, at 270 K/ps from 1,900 to 700 K, at no pressure. r²SCAN relaxed the cells to zero pressure, though a cube keeps a shear stress of about 1 GPa, and aged them: it put a vacancy (neutral, and +2) or a proton at each O, or a hydride beside each metal atom, relaxed, undid that and relaxed again, and kept any form that was over 0.04 eV lower with no O–O or metal–metal bond. A wider search can still find lower ones. A sputtered or ALD film isn't made so, and its structure may differ.", "known_errors": "At 30 sites of ten such defects in three compositions, r²SCAN's search was repeated with up to twice the starts and other random shakes. Of their 55 forms, 51 kept their energy within 0.05 eV. The other four differed by 0.3 to 0.5 eV (20 to 35% of r²SCAN's mean gap), two each way, so a search can miss a lower form. In cells four times as large, relaxed again in r²SCAN at the lower cutoff and with no new search, 55 formation energies moved by 0.13 eV, and 39 levels by 0.12 (root mean squares; both about 9% of that gap). Those of charged added O, of two holes and of two trapped electrons moved by up to 0.5. At the same structures, 16 r²SCAN levels differed in VASP by 0.04 eV, and 47 formation energies by 0.08 (root mean squares; 3 and 6% of that gap).", "lab_check": "No energy or level of this defect in an amorphous film was compared with a measurement, so those and their trends with composition are unchecked. In crystals, the enthalpies of making ZnCl₂, GaCl₃ and InCl₃ from their metals' oxides and Cl₂, with O₂ given off, were compared with measured ones, at 298 K and with r²SCAN's harmonic modes. HSE06's were 0.06 eV off for each Cl (a root mean square; 25% of these small enthalpies), within our bar of 0.2 eV, r²SCAN's 28%, DD-PBE0's 24% and HISS's 9%. HSE06's changes between metals were off by 12% of the measured changes, within our bar of 50%. None has dispersion, which would lower these open crystals, so errors may cancel there. HSE06's gap of amorphous InGaZnO₄ is 21% under measured ones, and DD-PBE0's and HISS's are 8 to 9% over.", "cell": {"atoms": "In24 Ga24 Zn24 O96", "side_Å": 12.96, "film's_density_g/cm³": 5.75}, "site": "cell 8, site 125, an O that was chosen at random, apart from its cell's others, though its defect then led to a lower form of the cell", "cell's_gap_eV": {"r²SCAN": 1.33, "HSE06": 2.47, "DD-PBE0": 3.45, "HISS": 3.37, "HSE06, relaxed": 2.53}, "calculated_static_permittivity_in_the_correction": 12.3, "charges": [{"charge": "−1", "starting_structures": "45", "it_is": "a chloride ion", "its_anions": [{"atom": "Cl", "its_metals_(and_how_many_O_each_has)": "Zn at 2.28 Å (3 O), Zn at 2.37 Å (3 O)", "Bader_charge_e": -0.66}], "from_the_chosen_site_Å": 5.68, "film's_change": {"furthest_move": "O by 2.94 Å", "move_over_0.5_Å": "19 O, 2 In, 3 Zn and 1 Ga", "bonds_broken": "4 In–O, 3 Ga–O and 8 Zn–O", "bonds_made": "5 In–O, 5 Ga–O and 5 Zn–O"}, "its_own_atoms'_wavenumbers_cm⁻¹": [261, 204, 151], "of_which_the_images'_correction_in_r²SCAN_eV": 0.12, "to_add_for_a_free_energy_eV": {"against": "1 bar of Cl₂"}}], "notes": ["Adding this defect and undoing it lowered the cell by 0.07 eV in r²SCAN, so the search began again from the lower cell, in which the chosen O may have moved, and all values are counted from that.", "At charge −1, this is the form into which it settled while its hops were searched, 0.06 eV under the first search's lowest in r²SCAN.", "At charge −1, the film doesn't go back once the defect is undone, but in r²SCAN stays 0.14 eV over where it began."], "note_on_the_runs": "A run of rough relaxations has up to four, with the time of all and the steps of the longest.", "run_times": ["rough r²SCAN relaxations of a search, in our DFT code, 36 runs (168 to 169 atoms): 103 to 1,880 s each on 4 vCPUs (AMD EPYC, Intel Xeon).", "relaxations with a learned potential, and not DFT, 2 runs (169 atoms): 4 to 6 s each on one shared H100.", "r²SCAN relaxation and single point, in our DFT code, 7 runs (168 to 169 atoms): 282 to 596 s each on 8 vCPUs (Intel Xeon).", "single points in HSE06, DD-PBE0, HISS, with the search for lower states, in our DFT code, 3 runs (168 to 169 atoms): 52 to 70 s each on one H100.", "HSE06 relaxation and single point, in our DFT code, 3 runs (168 to 169 atoms): 24 to 40 s each on one H100.", "r²SCAN force constants by finite differences, in our DFT code, 4 runs (168 to 169 atoms): 282 to 623 s each on 8 vCPUs (AMD EPYC, Intel Xeon).", "the molecule Cl₂ in each method, with its modes, in our DFT code (2 atoms): 148 s on 8 vCPUs (AMD EPYC).", "rough r²SCAN relaxations of a search, in our DFT code (168 atoms): 49 s on 8 vCPUs (AMD EPYC).", "single points in r²SCAN, HSE06, DD-PBE0, HISS, with the search for lower states, in our DFT code (168 atoms): 151 s on one H100.", "single points in HSE06, with the search for lower states, in our DFT code (168 atoms): 42 s on one H100."]}